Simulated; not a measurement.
{"formula": "AgCd2GaS4", "space_group": "Pmn2_1", "property": "an insulator's quasiparticle gap, as photoemission measures it", "method": {"name": "a repeat of G₀W₀, starting from the crystal as relaxed in r²SCAN", "program": "VASP 6.6.1", "settings": {"start": "r²SCAN"}, "as_run": ["G₀W₀ was repeated only on a coarser k-mesh and with the smaller bases, with no estimate of the repeat's own error. The corrections for finer meshes and for the largest basis are our DFT code's in both results, and are unchecked."], "by_quantity": ["band gap, least direct gap: G₀W₀ from r²SCAN"], "the_first_calculation_in_general": "One step of many-body perturbation theory corrects a starting functional's band edges for screened exchange and correlation. Excitons, phonons and spin–orbit coupling, which usually lower absorption edges, are left out. Started from r²SCAN it averaged 0.1 eV above 24 simple solids' measured gaps, and started from HSE06 0.3, scattering by 0.2. From r²SCAN, shallow filled d levels left gaps too narrow, by 1.4 eV in CuCl and 0.5 in ZnO, probably partly because our basis is incomplete. Our DFT code calculates the quasiparticle levels. Our own scripts extrapolate them in plane waves and k-points, interpolate the corrections onto the crystal's denser bands, and for heavy atoms may estimate spin–orbit coupling from its effect in r²SCAN."}, "notes": ["VASP repeated G₀W₀ from r²SCAN on the ground state's structure, with its own PAW files, on 2 k-points. VASP also repeated the runs that extrapolate the basis, up to a cutoff of 165 eV in the screening, on a coarse mesh. The corrections for finer meshes and higher cutoffs are our DFT code's."], "caution": "Some of these results are doubtful; see the notes after them.", "structure": {"cell": {"a": 8.178, "b": 6.926, "c": 6.631}, "sites": [["Ag", "2a", 0, 0.1596, 0], ["Cd", "4b", 0.2472, 0.3239, 0.496], ["Ga", "2a", 0, 0.8228, 0.4998], ["S", "2a", 0, 0.1338, 0.6146], ["S", "2a", 0, 0.8201, 0.1557], ["S", "4b", 0.2324, 0.6749, 0.6125]], "relaxed_in": "r²SCAN", "starting_structure": "a measured one from the Crystallography Open Database"}, "values": {"band_gap_by_G₀W₀_from_r²SCAN_in_eV": 2.48, "least_direct_gap_by_G₀W₀_from_r²SCAN_in_eV": 2.48, "excess_of_the_least_direct_gap_over_the_band_gap_by_G₀W₀_from_r²SCAN_in_eV": 0}, "notes_on_the_results": {"notes": ["Band gap by G₀W₀: 2.48 eV with VASP's runs in place of those of our DFT code, against 2.41 from our DFT code alone.", "G₀W₀ was repeated only on a coarser k-mesh and with the smaller bases, with no estimate of the repeat's own error. The corrections for finer meshes and for the largest basis are our DFT code's in both results, and are unchecked."]}, "run_times": {"this_calculation": ["VASP, G₀W₀@r²SCAN quasiparticle energies with their ground state, 2 runs (16 atoms, 2 k-points): 7.6 min (1,024 bands, 105 eV screening cutoff) and 10 min (960 bands, 100 eV screening cutoff) on 16 vCPUs (AMD EPYC).", "VASP, G₀W₀@r²SCAN quasiparticle energies with their ground state (16 atoms, 2 k-points, 1,920 bands, 165 eV screening cutoff): 16 min on 60 vCPUs (Intel Xeon).", "Together these used 21 vCPU-hours."]}}